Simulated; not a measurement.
{"formula": "C14H9O10S2Yb", "space_group": "P-1", "property": "effective masses", "method": {"name": "r²SCAN+rVV10 without spin–orbit coupling or phonons, as the bare bands' conductivity masses, averaged over each edge's carriers at 300 K", "program": "The DFT code and BoltzTraP2 26.3.1"}, "notes": ["A carrier's mass is the harmonic mean over directions.", "The distance to the next band is the least at one k-point, among the states within 0.1 eV of the edge.", "Spin–orbit coupling on its heavy atoms can change the masses markedly.", "The moments are held in their order, which a real crystal may have lost at 300 K. Another order, even of nearly the same energy, can halve or double a heavy mass.", "Values are capped at 50 mₑ. A heavier mass is only rough, and the interpolation's noise can make it far too light.", "Coordinates of k are in the reciprocal axes of the conventional cell.", "The remaining notes are on the crystal's structure and ground state.", "r²SCAN binds trivalent Yb too weakly, by about 0.6 eV for each Yb atom beyond its usual error, and divalent YbCl₂ by 0.4, in our tests against measurement. It also puts Yb's filled 4f levels too high, which narrows the gap of a compound of divalent Yb or closes it.", "Beside the open 4f shell of trivalent Ce, Eu or Yb, the gap in r²SCAN+rVV10 usually opens at the 4f levels, and was 4 to 8 times too narrow in our tests on five oxides.", "r²SCAN+rVV10 can choose the wrong magnetic order, or give one to a crystal that really has none."], "caution": "Some of these results are doubtful; see the notes after them.", "structure": {"cell": {"a": 7.289, "b": 7.838, "c": 13.235, "alpha": 87.66, "beta": 87.92, "gamma": 85.13}, "sites": [["Yb", "2i", 0.1702, 0.3236, 0.4856], ["H", "2i", 0.0094, 0.3172, 0.2217], ["H", "2i", 0.028, 0.7658, 0.226], ["H", "2i", 0.1662, 0.5998, 0.6129], ["H", "2i", 0.2045, 0.7665, 0.0631], ["H", "2i", 0.2952, 0.6316, 0.9335], ["H", "2i", 0.3546, 0.0104, 0.3999], ["H", "2i", 0.4792, 0.0795, 0.7737], ["H", "2i", 0.461, 0.6306, 0.7682], ["H", "2i", 0.4883, 0.8616, 0.605], ["C", "2i", 0.0074, 0.0408, 0.2327], ["C", "2i", 0.0498, 0.1959, 0.1871], ["C", "2i", 0.0612, 0.8855, 0.1888], ["C", "2i", 0.1479, 0.1963, 0.095], ["C", "2i", 0.161, 0.8865, 0.0975], ["C", "2i", 0.1917, 0.3621, 0.0465], ["C", "2i", 0.2045, 0.0404, 0.0502], ["C", "2i", 0.2917, 0.3579, 0.9469], ["C", "2i", 0.3109, 0.0365, 0.9529], ["C", "2i", 0.3338, 0.5112, 0.8983], ["C", "2i", 0.3459, 0.202, 0.9016], ["C", "2i", 0.4275, 0.511, 0.8053], ["C", "2i", 0.4384, 0.2011, 0.8076], ["C", "2i", 0.4775, 0.3554, 0.7602], ["O", "2i", 0.0234, 0.11, 0.4194], ["O", "2i", 0.0771, 0.54, 0.5793], ["O", "2i", 0.1507, 0.1285, 0.6208], ["O", "2i", 0.146, 0.4971, 0.0872], ["O", "2i", 0.2714, 0.8333, 0.6588], ["O", "2i", 0.3155, 0.4907, 0.3687], ["O", "2i", 0.298, 0.8027, 0.3707], ["O", "2i", 0.3711, 0.9007, 0.9167], ["O", "2i", 0.3823, 0.1269, 0.4134], ["O", "2i", 0.4321, 0.3674, 0.5679], ["S", "2i", 0.1082, 0.9526, 0.6477], ["S", "2i", 0.4162, 0.6454, 0.3622]], "relaxed_in": "r²SCAN+rVV10", "starting_structure": "a measured one from the Crystallography Open Database"}, "values": {"electron_mass_mₑ": "over 50", "electron_masses_by_direction_mₑ": {"at 2° from b": "over 50", "at 2° from the normal to the bc plane": "over 50", "normal to the ab plane": "over 50"}, "electron_density_of_states_mass_mₑ": 20, "effective_density_of_conduction_states_at_300_K_per_cm3": 2.3e+21, "conduction_bottom_at": "zone-boundary point k = (0, 0.5, 0.5)", "distance_to_the_next_conduction_band_of_its_spin_eV": 1.42, "hole_mass_mₑ": 8.6, "hole_masses_by_direction_mₑ": {"along b": 2.9, "at 4° from the normal to the bc plane": "over 50", "at 4° from c": "over 50"}, "hole_density_of_states_mass_mₑ": 11, "effective_density_of_valence_states_at_300_K_per_cm3": 9.4e+20, "valence_top_at": "zone-boundary point k = (0, 0, 0.5)", "distance_to_the_next_valence_band_of_its_spin_eV": 0.01}, "ground_state": {"method": "r²SCAN+rVV10", "program": "dft", "energy_above_hull_meV_per_atom": 189, "magnetic_order": "antiferromagnetic", "kind_of_order_is_decided_in_this_method": false}, "notes_on_the_results": {"notes": ["The conduction band comes within 0.02 eV of its bottom at the zone-boundary point k = (0, 0, 0.5) too.", "Electrons, whose edge lies at the zone-boundary point k = (0, 0.5, 0.5): 990 mₑ at 2° from b, 7500 at 2° from the normal to the bc plane and over 100000 normal to the ab plane, with a harmonic mean of 2600. Their band comes within 0.02 eV of that edge at the zone-boundary point k = (0, 0, 0.5), where the gap counts as direct. Their density-of-states mass, with all bands and valleys, is 20.4 mₑ. At the edge's own wavevector, the next band of its spin lies 1.51 eV higher. Among the states within 0.1 eV of the edge, that vertical distance falls to about 1.42 eV.", "Holes, whose edge lies at the zone-boundary point k = (0, 0, 0.5): 2.91 mₑ along b, 210 at 4° from the normal to the bc plane and 1100 at 4° from c, with a harmonic mean of 8.59. Their density-of-states mass, with all bands and valleys, is 11.2 mₑ. At the edge's own wavevector, the next band of its spin lies 0.01 eV lower. Among the states within 0.1 eV of the edge, that vertical distance is no smaller.", "HSE06 puts the conduction bottom at Γ, so the electrons' masses may differ from these.", "HSE06 puts the valence top at zone-boundary point k = (0.5, 0.5, 0), so the holes' masses may differ from these.", "The gap of these bands, 0.89 eV, is well under HSE06's, 3.31, so their edges may be other states than the real ones, or have other shapes.", "The remaining notes are on the crystal's structure and ground state.", "Its volume ends 5% smaller than in the measured structure from which it began.", "The magnetic order is undecided, since the lowest states are too close to rank with confidence."], "on_the_method": {"known_error": "We have no test on magnets or on bands as narrow as its electrons' and holes', whose masses depend strongly on the functional, and whose real carriers often hop as small polarons."}}, "run_times": {"this_property": ["r²SCAN+rVV10 single point with band energies, 6 runs (72 atoms, 60 k-points, spin-polarised): from 3.7 min (bands at 128 k-points) to 8.8 min (bands at 160 k-points) on 16 vCPUs, summing to 36 min.", "BoltzTraP2, band interpolation and Boltzmann transport (72 atoms, 20 bands, 126 irreducible k-points): 8 s on 4 vCPUs (Intel Xeon).", "Together these used 9.6 vCPU-hours."]}}